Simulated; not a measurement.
{"formula": "BaLu2O4", "space_group": "Cmcm", "property": "band gap", "method": {"name": "HSE06, without phonons or spin–orbit coupling, but for the values that name the coupling", "program": "dft"}, "notes": ["The change that spin–orbit coupling makes to the gap is from HSE06 made self-consistent with it.", "Coordinates of k are in the reciprocal axes of the conventional cell."], "caution": "The crystal's structure or ground state is in some doubt; see the notes after the results.", "structure": {"cell": {"a": 3.36, "b": 11.074, "c": 11.287}, "sites": [["Ba", "4c", 0, 0.1125, 0.25], ["Lu", "8f", 0, 0.3654, 0.0703], ["O", "4a", 0, 0, 0], ["O", "4c", 0, 0.4332, 0.25], ["O", "8f", 0, 0.2603, 0.601]], "relaxed_in": "r²SCAN", "starting_structure": "a calculated one from the Materials Project"}, "values": {"band_gap_eV": 4.38, "gap_type": "indirect", "valence_top_at": "zone-boundary point k = (0, 1, 0.5)", "conduction_bottom_at": "zone-boundary point k = (0, 1, 0)", "least_direct_gap_eV": 4.43, "least_direct_gap_at": "zone-boundary point k = (0, 1, 0)", "band_gap_with_spin_orbit_eV": 4.36, "gap_type_with_spin_orbit": "indirect, but nearly direct", "least_direct_gap_with_spin_orbit_eV": 4.38}, "ground_state": {"method": "r²SCAN", "program": "dft", "energy_above_hull_meV_per_atom": 45, "band_gap_eV": 3.22, "magnetic_order": "none"}, "notes_on_the_results": {"notes": ["At their nearest, the two edges' k-points lie 0.28 Å⁻¹ apart.", "The remaining notes are on the crystal's structure and ground state.", "The crystal lies 45 meV per atom above another structure of this formula, one from the Materials Project in space group Pnma."], "on_the_method": {"known_error": "In our tests on crystals other than halides to which it gave 4 to 6 eV, HSE06 missed 14 measured band gaps by 0.4 eV on average, nearly always too narrow, and 28 edges of absorption by as much, either way."}}, "run_times": {"this_property": ["HSE06 single point with band energies (14 atoms, 24 k-points, bands at 5 k-points): 53 s on 16 vCPUs (Intel Xeon).", "r²SCAN+SOC single point with band energies (14 atoms, 40 k-points, with a search for the band edges over many further k-points): 20 s on 16 vCPUs (AMD EPYC).", "HSE06+SOC single point with band energies (14 atoms, 24 k-points, bands at 1 k-point): 3.1 min on 16 vCPUs (Intel Xeon).", "Together these used 69 vCPU-minutes."]}}